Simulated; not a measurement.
{"formula": "Cu2HgGeSe2S2", "space_group": "C2", "property": "self-trapping of a carrier as a small polaron", "of": {"carrier": "hole"}, "method": {"name": "r²SCAN supercell at one k-point, searched from several distortions in PBEsol, with the carrier's self-interaction avoided by taking its energy from an orbital of the distorted, neutral cell and its forces from a run with a twentieth of it", "program": "VASP 6.6.1, with our DFT code for the permittivities", "known_error": "In 34 cases in oxides and halides, of which only three were free holes, it agreed with measurement on whether a carrier traps itself."}, "notes": ["A starting distortion around a single atom was calculated for Cu, Se and S, and for no other element.", "Only a few of the crystal's bonds and sites were distorted, so a trap elsewhere isn't ruled out.", "The values leave out spin–orbit coupling.", "The remaining notes are on the crystal's structure and ground state.", "The ground state's two gaps alone don't show whether spin–orbit coupling has inverted the bands.", "r²SCAN puts Cu's and Ag's filled d levels too high, so such a compound's gap is typically 0.6 to 1.1 eV too narrow, and can close."], "structure": {"cell": {"a": 12.11, "b": 5.64, "c": 5.656, "beta": 117.1}, "sites": [["Cu", "4c", 0.2505, 0, 0.2803], ["Hg", "2a", 0, 0.5024, 0], ["Ge", "2b", 0, 0.0176, 0.5], ["Se", "4c", 0.1398, 0.7805, 0.8652], ["S", "4c", 0.1323, 0.234, 0.4036]], "relaxed_in": "r²SCAN", "starting_structure": "a calculated one from the Open Quantum Materials Database"}, "values": {"trapping_energy_eV": 0.0}, "ground_state": {"method": "r²SCAN", "program": "our DFT code", "energy_above_hull_meV_per_atom": 19, "magnetic_order": "none"}, "notes_on_the_results": {"notes": ["The supercell has 48 atoms, and its images lie 10.4 Å apart. In that cell, at one mean-value k-point, away from Γ, VASP relaxed six starting distortions with PBEsol, in which none bound the hole, and then the likeliest of them with r²SCAN. In r²SCAN, at that k-point, the undistorted cell's highest filled orbital is 62% on Cu, 18% on Se and 16% on S, counting only what lies within spheres about the atoms.", "No self-trapped hole was found. From the likeliest starting structure it spread too far to count as localised in both functionals, even when the forces that it exerts on the atoms were artificially increased. So the trapping energy is given as 0. A large polaron, wider than the cell, isn't ruled out."]}, "run_times": {"this_property": ["Our DFT code, r²SCAN single point (8 atoms, 60 k-points): 12 s on 4 vCPUs (AMD EPYC).", "Our DFT code, r²SCAN DFPT permittivity and Born charges with their ground state (8 atoms, 48 k-points): 2.6 min on 16 vCPUs (AMD EPYC).", "Our DFT code, r²SCAN DFPT Γ-point phonons with their ground state (8 atoms, 48 k-points): 14 min on 16 vCPUs (AMD EPYC)."]}}